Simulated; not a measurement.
{"series": "Guests put into the same voids of amorphous W₅₀Si₂₀N₃₀", "what_changes": "the guest", "about": "These values are gathered from the members' own records, and the series may have further members that aren't given here. A pair of members is compared in the methods that have both. The methods disagree on it if two put it in opposite orders, each by more than any stated margin, and it's otherwise too close to tell if one is within that margin. Signs are counted likewise. A percentage is null where the mean size is within the margin. Agreement between methods doesn't show that they're right.", "quantities": [{"quantity": "the mean solution energy of an extra atom that was put into a void, against its element, in eV", "methods_and_checks": ["Plane-wave PAW DFT, on paths that a learned potential proposed, in cells of 100 to 120 atoms that learned potentials quenched. The other methods are single points on them, and PBEsol's and RPBE's are scaled to their own volumes. This missed its check. It rests on three loose measurements of Cu's activation energy, with a mark of 25% on average. The last probably includes the energy of solution, and our mean top over the element is 58% under it. We found no value that we could use for amorphous Ta–N, Ta–Si–N, Ti–Si–N, W–N or a carbide. In 32 scored cases in metallic glasses the same barrier was on average 53% off, and too low in all. So these single hops' barriers and rates shouldn't be taken for those of long-range diffusion. No solution energy was checked. Sites differ, so in nitrides and carbides a case's mean solution energy has a standard error of about 0.24 eV (34% of its typical size), and its mean barrier one of 0.23 eV (18%). In other hosts those are 0.16 eV (26%) and 0.18 eV (16%)."], "members": [{"member": "Li", "note": "Its record has doubts on 1 of 6 places.", "r²SCAN": -0.76, "PBEsol": -0.8, "RPBE": -0.6}, {"member": "Be", "r²SCAN": -0.37, "PBEsol": -0.48, "RPBE": -0.31}, {"member": "B", "note": "Its record has doubts on 3 of 6 places.", "r²SCAN": 0.09, "PBEsol": -0.07, "RPBE": 0.17}, {"member": "Na", "note": "In 1 of 6 places it took a host atom's site. Its record has doubts on 1 of 6 places.", "r²SCAN": 0.42, "PBEsol": 0.54}, {"member": "Mg", "note": "In 1 of 6 places it took a host atom's site. Its record has doubts on 2 of 6 places.", "r²SCAN": -0.3, "PBEsol": -0.28, "RPBE": -0.18}, {"member": "Al", "note": "In 1 of 6 places it took a host atom's site. Its record has doubts on 1 of 6 places.", "r²SCAN": -0.39, "PBEsol": -0.51}, {"member": "Si", "note": "Its record has doubts on 2 of 6 places.", "r²SCAN": 0.35, "PBEsol": -0.12, "RPBE": 0.33}, {"member": "P", "note": "In 1 of 6 places it took a host atom's site. Its record has doubts on 1 of 6 places.", "r²SCAN": 0.14, "PBEsol": -0.21, "RPBE": 0.21}, {"member": "K", "note": "Its record has doubts on 1 of 6 places.", "PBEsol": 2.69, "RPBE": 3.17}, {"member": "Ti", "note": "Its record has doubts on 1 of 6 places.", "PBEsol": -1.56, "RPBE": -1.16}, {"member": "V", "note": "Its record has doubts on 1 of 6 places.", "PBEsol": -1.05, "RPBE": -0.71}, {"member": "Cr"}, {"member": "Mn"}, {"member": "Fe"}, {"member": "Co"}, {"member": "Ni"}, {"member": "Cu", "note": "In 1 of 6 places it took a host atom's site. Its record has doubts on 2 of 6 places.", "r²SCAN": 0.46, "PBEsol": 0.34, "RPBE": 0.52}, {"member": "Zn", "note": "In 1 of 6 places it took a host atom's site. Its record has doubts on 3 of 6 places.", "r²SCAN": 0.56, "PBEsol": 0.42, "RPBE": 0.69}, {"member": "Ga", "note": "In 1 of 6 places it took a host atom's site. Its record has doubts on 2 of 6 places.", "PBEsol": 0.41, "RPBE": 0.81}, {"member": "Ge", "note": "In 2 of 6 places it took a host atom's site. Its record has doubts on 4 of 6 places.", "r²SCAN": 0.65, "PBEsol": 0.18, "RPBE": 0.57}, {"member": "Y", "note": "In 1 of 6 places it took a host atom's site. Its record has doubts on 2 of 6 places.", "r²SCAN": -1.28, "PBEsol": -1.49, "RPBE": -1.05}, {"member": "Zr", "note": "In 1 of 6 places it took a host atom's site. Its record has doubts on 2 of 6 places.", "r²SCAN": -1.84, "PBEsol": -1.96, "RPBE": -1.59}, {"member": "Nb", "note": "In 1 of 6 places it took a host atom's site. Its record has doubts on 1 of 6 places."}, {"member": "Mo", "note": "In 1 of 6 places it took a host atom's site. Its record has doubts on 2 of 6 places.", "PBEsol": -0.25, "RPBE": 0.02}, {"member": "Ru", "note": "In 1 of 6 places it took a host atom's site. Its record has doubts on 1 of 6 places.", "PBEsol": 0.07, "RPBE": 0.21}, {"member": "Rh", "note": "In 1 of 6 places it took a host atom's site."}, {"member": "Pd", "note": "In 3 of 6 places it took a host atom's site. Its record has doubts on 2 of 6 places.", "r²SCAN": 0.12, "PBEsol": -0.2, "RPBE": 0.12}, {"member": "Ag"}, {"member": "In", "note": "In 3 of 6 places it took a host atom's site. Its record has doubts on 3 of 6 places.", "r²SCAN": 1.04, "PBEsol": 0.93, "RPBE": 1.26}, {"member": "Sn", "note": "In 1 of 6 places it took a host atom's site. Its record has doubts on 2 of 6 places.", "r²SCAN": 1.54, "PBEsol": 1.13, "RPBE": 1.52}, {"member": "Sb", "note": "In 2 of 6 places it took a host atom's site. Its record has doubts on 2 of 6 places.", "r²SCAN": 1.39, "PBEsol": 1.04, "RPBE": 1.37}, {"member": "La", "note": "Its record has doubts on 3 of 6 places.", "r²SCAN": -1.39, "PBEsol": -1.56, "RPBE": -1.11}, {"member": "Hf", "note": "In 1 of 6 places it took a host atom's site. Its record has doubts on 2 of 6 places.", "r²SCAN": -1.92, "PBEsol": -2.0, "RPBE": -1.62}, {"member": "Ta", "note": "In 1 of 6 places it took a host atom's site. Its record has doubts on 5 of 6 places.", "PBEsol": -1.12, "RPBE": -0.78}, {"member": "W", "note": "Its record has doubts on 2 of 6 places.", "PBEsol": 0.4, "RPBE": 0.71}, {"member": "Re", "note": "In 1 of 6 places it took a host atom's site. Its record has doubts on 2 of 6 places.", "PBEsol": 0.54, "RPBE": 0.82}, {"member": "Ir", "note": "In 1 of 6 places it took a host atom's site.", "r²SCAN": -0.07, "PBEsol": -0.14, "RPBE": -0.02}, {"member": "Pt", "note": "In 2 of 6 places it took a host atom's site.", "PBEsol": -0.29, "RPBE": -0.19}, {"member": "Au", "note": "In 3 of 6 places it took a host atom's site. Its record has doubts on 1 of 6 places.", "PBEsol": 0.81, "RPBE": 1.07}, {"member": "Bi", "note": "In 3 of 6 places it took a host atom's site. Its record has doubts on 4 of 6 places.", "r²SCAN": 2.29, "PBEsol": 1.71, "RPBE": 2.23}]}, {"quantity": "the mean barrier of the lowest single hop that was found from where it came to rest, in eV", "methods_and_checks": ["Plane-wave PAW DFT, on paths that a learned potential proposed, in cells of 100 to 120 atoms that learned potentials quenched. The other methods are single points on them, and PBEsol's and RPBE's are scaled to their own volumes. This missed its check. It rests on three loose measurements of Cu's activation energy, with a mark of 25% on average. The last probably includes the energy of solution, and our mean top over the element is 58% under it. We found no value that we could use for amorphous Ta–N, Ta–Si–N, Ti–Si–N, W–N or a carbide. In 32 scored cases in metallic glasses the same barrier was on average 53% off, and too low in all. So these single hops' barriers and rates shouldn't be taken for those of long-range diffusion. No solution energy was checked. Sites differ, so in nitrides and carbides a case's mean solution energy has a standard error of about 0.24 eV (34% of its typical size), and its mean barrier one of 0.23 eV (18%). In other hosts those are 0.16 eV (26%) and 0.18 eV (16%)."], "members": [{"member": "Li", "note": "Its record has doubts on 1 of 6 places.", "PBEsol": 1.61, "RPBE": 1.54}, {"member": "Be", "PBEsol": 0.98}, {"member": "B", "note": "Its record has doubts on 3 of 6 places.", "r²SCAN": 1.02, "RPBE": 0.93}, {"member": "Na", "note": "In 1 of 6 places it took a host atom's site. Its record has doubts on 1 of 6 places.", "r²SCAN": 2.06, "PBEsol": 2.01, "RPBE": 1.92}, {"member": "Mg", "note": "In 1 of 6 places it took a host atom's site. Its record has doubts on 2 of 6 places.", "PBEsol": 1.99, "RPBE": 1.8}, {"member": "Al", "note": "In 1 of 6 places it took a host atom's site. Its record has doubts on 1 of 6 places.", "r²SCAN": 1.52}, {"member": "Si", "note": "Its record has doubts on 2 of 6 places.", "r²SCAN": 1.15, "PBEsol": 1.14, "RPBE": 1.04}, {"member": "P", "note": "In 1 of 6 places it took a host atom's site. Its record has doubts on 1 of 6 places.", "PBEsol": 1.31, "RPBE": 1.26}, {"member": "K", "note": "5 of 6 places gave a value. Its record has doubts on 1 of 6 places.", "r²SCAN": 2.52, "PBEsol": 2.5, "RPBE": 2.33}, {"member": "Ti", "note": "Its record has doubts on 1 of 6 places.", "r²SCAN": 1.82, "PBEsol": 1.8, "RPBE": 1.62}, {"member": "V", "note": "Its record has doubts on 1 of 6 places.", "r²SCAN": 1.57, "PBEsol": 1.65, "RPBE": 1.48}, {"member": "Cr"}, {"member": "Mn"}, {"member": "Fe"}, {"member": "Co"}, {"member": "Ni"}, {"member": "Cu", "note": "In 1 of 6 places it took a host atom's site. Its record has doubts on 2 of 6 places.", "r²SCAN": 1.13, "PBEsol": 1.12, "RPBE": 1.03}, {"member": "Zn", "note": "In 1 of 6 places it took a host atom's site. Its record has doubts on 3 of 6 places.", "r²SCAN": 1.53, "PBEsol": 1.58, "RPBE": 1.45}, {"member": "Ga", "note": "In 1 of 6 places it took a host atom's site. Its record has doubts on 2 of 6 places.", "PBEsol": 1.78, "RPBE": 1.57}, {"member": "Ge", "note": "In 2 of 6 places it took a host atom's site. Its record has doubts on 4 of 6 places.", "r²SCAN": 2.03, "PBEsol": 1.92}, {"member": "Y", "note": "5 of 6 places gave a value. In 1 of 6 places it took a host atom's site. Its record has doubts on 2 of 6 places.", "r²SCAN": 2.29, "PBEsol": 2.3, "RPBE": 2.1}, {"member": "Zr", "note": "5 of 6 places gave a value. In 1 of 6 places it took a host atom's site. Its record has doubts on 2 of 6 places.", "r²SCAN": 1.83, "PBEsol": 1.71, "RPBE": 1.71}, {"member": "Nb", "note": "In 1 of 6 places it took a host atom's site. Its record has doubts on 1 of 6 places.", "PBEsol": 2.41, "RPBE": 2.22}, {"member": "Mo", "note": "In 1 of 6 places it took a host atom's site. Its record has doubts on 2 of 6 places.", "r²SCAN": 1.96, "PBEsol": 1.9, "RPBE": 1.76}, {"member": "Ru", "note": "In 1 of 6 places it took a host atom's site. Its record has doubts on 1 of 6 places.", "r²SCAN": 1.46, "PBEsol": 1.53, "RPBE": 1.33}, {"member": "Rh", "note": "In 1 of 6 places it took a host atom's site.", "PBEsol": 1.56, "RPBE": 1.39}, {"member": "Pd", "note": "In 3 of 6 places it took a host atom's site. Its record has doubts on 2 of 6 places.", "r²SCAN": 1.46, "PBEsol": 1.52, "RPBE": 1.37}, {"member": "Ag", "note": "In 2 of 6 places it took a host atom's site. Its record has doubts on 2 of 6 places.", "r²SCAN": 1.89, "PBEsol": 1.91, "RPBE": 1.76}, {"member": "In", "note": "In 3 of 6 places it took a host atom's site. Its record has doubts on 3 of 6 places.", "PBEsol": 2.09, "RPBE": 1.88}, {"member": "Sn", "note": "In 1 of 6 places it took a host atom's site. Its record has doubts on 2 of 6 places.", "r²SCAN": 1.89, "PBEsol": 1.89, "RPBE": 1.79}, {"member": "Sb", "note": "In 2 of 6 places it took a host atom's site. Its record has doubts on 2 of 6 places.", "r²SCAN": 1.63, "PBEsol": 1.54, "RPBE": 1.51}, {"member": "La", "note": "5 of 6 places gave a value. Its record has doubts on 3 of 6 places.", "r²SCAN": 3.23, "PBEsol": 3.11, "RPBE": 2.87}, {"member": "Hf", "note": "In 1 of 6 places it took a host atom's site. Its record has doubts on 2 of 6 places.", "PBEsol": 1.94, "RPBE": 1.99}, {"member": "Ta", "note": "In 1 of 6 places it took a host atom's site. Its record has doubts on 5 of 6 places.", "r²SCAN": 2.67, "PBEsol": 2.57, "RPBE": 2.4}, {"member": "W", "note": "Its record has doubts on 2 of 6 places.", "r²SCAN": 1.74, "PBEsol": 1.76, "RPBE": 1.63}, {"member": "Re", "note": "In 1 of 6 places it took a host atom's site. Its record has doubts on 2 of 6 places.", "r²SCAN": 1.79, "PBEsol": 1.72, "RPBE": 1.63}, {"member": "Ir", "note": "In 1 of 6 places it took a host atom's site.", "r²SCAN": 1.61, "PBEsol": 1.61, "RPBE": 1.51}, {"member": "Pt", "note": "In 2 of 6 places it took a host atom's site.", "RPBE": 1.43}, {"member": "Au", "note": "In 3 of 6 places it took a host atom's site. Its record has doubts on 1 of 6 places.", "r²SCAN": 1.95, "PBEsol": 1.95, "RPBE": 1.77}, {"member": "Bi", "note": "In 3 of 6 places it took a host atom's site. Its record has doubts on 4 of 6 places.", "r²SCAN": 2.73, "PBEsol": 2.87, "RPBE": 2.48}]}, {"quantity": "the mean energy at that hop's top, against the guest's element, in eV", "methods_and_checks": ["Plane-wave PAW DFT, on paths that a learned potential proposed, in cells of 100 to 120 atoms that learned potentials quenched. The other methods are single points on them, and PBEsol's and RPBE's are scaled to their own volumes. This missed its check. It rests on three loose measurements of Cu's activation energy, with a mark of 25% on average. The last probably includes the energy of solution, and our mean top over the element is 58% under it. We found no value that we could use for amorphous Ta–N, Ta–Si–N, Ti–Si–N, W–N or a carbide. In 32 scored cases in metallic glasses the same barrier was on average 53% off, and too low in all. So these single hops' barriers and rates shouldn't be taken for those of long-range diffusion. No solution energy was checked. Sites differ, so in nitrides and carbides a case's mean solution energy has a standard error of about 0.24 eV (34% of its typical size), and its mean barrier one of 0.23 eV (18%). In other hosts those are 0.16 eV (26%) and 0.18 eV (16%)."]}]}